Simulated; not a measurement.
{"formula": "CsAuSe", "space_group": "Cmcm", "property": "band gap under pressure", "method": {"name": "r²SCAN+rVV10, from cells of slightly less and more volume with the shape and atoms relaxed, at 0 K", "program": "dft", "known_error": "In our tests of r²SCAN on nine mostly stiff crystals without moments, the gap's dE/d ln V was on average 1.0 eV from the measured one and its dE/dP 7 meV per GPa, though a soft crystal's error per GPa can be many times that."}, "notes": ["The slopes leave out spin–orbit coupling, which can change them.", "The remaining notes are on the crystal's structure and ground state.", "The gap in r²SCAN+rVV10 is typically 20 to 30% too narrow, by our tests.", "With spin–orbit coupling a gap in r²SCAN+rVV10 is usually too narrow, so it needn't be nearer the real one than the gap without."], "caution": "Some of these results are doubtful; see the notes after them.", "structure": {"cell": {"a": 7.095, "b": 8.64, "c": 6.821}, "sites": [["Cs", "4c", 0, 0.3722, 0.25], ["Au", "4a", 0, 0, 0], ["Se", "4c", 0, 0.799, 0.25]], "relaxed_in": "r²SCAN+rVV10", "starting_structure": "a measured one from the Crystallography Open Database"}, "values": {"gap_slope_with_pressure_meV_per_GPa": -11.2, "gap_slope_with_log_volume_eV": 0.19, "least_direct_gap_slope_with_log_volume_eV": null, "hydrostatic_bulk_modulus_GPa": 16.9}, "ground_state": {"method": "r²SCAN+rVV10", "program": "dft", "energy_above_hull_meV_per_atom": 0, "band_gap_eV": 2.03, "band_gap_with_spin_orbit_eV": 1.92, "magnetic_order": "none"}, "notes_on_the_results": {"notes": ["With 2% less and more volume (steps of 0.02 in ln V), and the shape and atoms relaxed, the pressure changes by +0.36 and −0.32 GPa, which is a bulk modulus of 16.9 GPa. Each 1% of volume changes a by 0.39%, b by 0.15% and c by 0.46%.", "The r²SCAN+rVV10 gap changes by −5 meV when squeezed and by +3 meV when stretched, so dE/d ln V is 0.19 eV and dE/dP is −11.2 meV per GPa.", "The least direct gap changes by −13 meV when squeezed and by −9 meV when stretched. Those make no single slope. The squeezed side alone gives a dE/d ln V of 0.66 eV and the stretched side −0.43, and neither counts as a result.", "Its elastic constants didn't settle whether the structure is mechanically stable, and these results are for it with its symmetry kept.", "A slope of under 1 eV in the volume is within the method's error, so even its sign is unsure.", "The remaining notes are on the crystal's structure and ground state.", "Learned potentials relaxed some other structures of this formula and put them higher, and DFT didn't calculate them, so one may still be lower."]}, "run_times": {"this_property": ["r²SCAN+rVV10 relaxation in a fixed cell, 6 runs (6 atoms, 192 k-points): from 6 s (1 step) to 17 s (4 steps) on 16 vCPUs (AMD EPYC), summing to 70 s.", "r²SCAN+rVV10 single point with band energies, 3 runs (6 atoms, 48 k-points, bands at 35 k-points): 10 to 12 s each on 4 vCPUs (AMD EPYC), summing to 32 s.", "Together these used 21 vCPU-minutes."]}}